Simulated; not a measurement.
{"formula": "MnAg4Au5", "space_group": "P4/mmm", "property": "altermagnetism and spin splitting", "method": {"name": "r²SCAN", "program": "dft", "known_error": "Its classing of a given order agreed with a second analysis for all 137 antiferromagnets in our tests, so it is as sure as the calculated order and structure."}, "notes": ["These values belong to the calculated collinear order, which may well not be the real one, and another order would have others.", "The values leave out spin–orbit coupling.", "The remaining notes are on the crystal's structure and ground state.", "r²SCAN can give a metal moments that are too large, or that the real one lacks, and can choose the wrong order."], "caution": "The crystal's structure or ground state is in some doubt; see the notes after the results.", "structure": {"cell": {"a": 3.436, "c": 14.712}, "sites": [["Mn", "1a", 0, 0, 0], ["Ag", "2g", 0, 0, 0.1986], ["Ag", "2g", 0, 0, 0.3995], ["Au", "1d", 0.5, 0.5, 0.5], ["Au", "2h", 0.5, 0.5, 0.0961], ["Au", "2h", 0.5, 0.5, 0.2988]], "relaxed_in": "r²SCAN", "starting_structure": "a calculated one from the Alexandria database"}, "values": {"is_altermagnet": false, "largest_spin_moment_within_a_sphere_μB": 4.28}, "ground_state": {"method": "r²SCAN", "program": "dft", "energy_above_hull_meV_per_atom": 37, "magnetic_order": "antiferromagnetic"}, "notes_on_the_results": {"notes": ["In the calculated order, spins are parallel out to 14.58 Å, and opposed in all of the Mn–Mn pairs at 14.71 Å and in all at 15.11 Å. The real crystal's pattern can be another.", "It isn't an altermagnet, since a translation takes one spin's atoms to the other's, which makes the two spins' bands the same at every k-point. None of the orders that were searched is one.", "The remaining notes are on the crystal's structure and ground state.", "Started from a learned potential's guess instead, DFT relaxes the crystal into another form, with space group P4/mmm and 17.19 Å³ per atom, which is 22 meV per atom lower, and which the energy above the hull doesn't count."]}}